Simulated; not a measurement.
{"formula": "Y3NS3", "space_group": "Pnma", "property": "lattice thermal conductivity", "of": {"temperature_K": 300}, "method": {"name": "the phonons' Boltzmann equation with three-phonon, four-phonon and isotope scattering, and wave-like tunnelling between branches, on forces from r²SCAN", "program": "The DFT code, phono3py 4.13 and FourPhonon 1.3, with our own scripts for the force constants", "known_error": "In our test of r²SCAN near 300 K on 44 crystals that are bonded in three dimensions, it lay typically 13% above single crystals' measured values and 50% above polycrystals', and one in ten was off by a factor of 2."}, "notes": ["The crystal is taken as perfectly ordered, and any mixing of its elements on one kind of site, as in a solid solution, would usually lower the conductivity, and greatly if their masses differ widely.", "The conductivity is a mean over directions, for the perfect lattice as it is at 0 K, whether or not that survives to this temperature.", "The force constants were fitted to the forces in 50 randomly displaced supercells, with Born charges found by perturbation theory with r²SCAN.", "The strongest bonds set the cubic forces' share, which says little of a loosely held atom.", "The carriers' medians are weighted by the heat that each mode carries, and that of the free path needn't be the product of the other two. These medians follow whichever modes still carry the heat, so more scattering can raise them.", "The carriers' speed along a direction is only its part that way, and the figures that name no direction are of the mean.", "Branches are counted from the lowest at each wavevector.", "The phonons' mesh has 195 wavevectors, and a listed mode's share of the heat is that of all its equivalent wavevectors together. The modes nearest Γ also stand for the longer waves that the mesh misses, so their shares, and those of the lowest frequencies, depend on the mesh.", "Tunnelling between branches is in the conductivity, and is left out of the shares of the heat and of the medians.", "An element's sites are numbered in the order in which the structure lists them.", "Wavevectors q are in the reciprocal axes of the conventional cell.", "The remaining notes are on the crystal's structure and ground state.", "The gap in r²SCAN is typically 20 to 30% too narrow, by our tests."], "caution": "The crystal's structure or ground state is in some doubt; see the notes after the results.", "values": {"conductivity_W_per_m_K": 3.3, "conductivity_by_axis_W_per_m_K": {"a": 2.5, "b": 5.5, "c": 1.9}, "isotopically_pure_conductivity_W_per_m_K": 3.3, "conductivity_in_100_nm_grains_W_per_m_K": 2.4, "conductivity_by_axis_within_one_100_nm_grain_W_per_m_K": {"a": 1.6, "b": 4.4, "c": 1.3}, "frequency_below_which_heat_is_carried_in_100_nm_grains_cm-1": {"50%": 75, "90%": 218}, "percent_of_heat_by_the_lowest_three_branches_in_100_nm_grains": 40, "lattice_thermal_diffusivity_mm2_per_s": 1.9, "isochoric_heat_capacity_MJ_per_m3_K": 1.74, "heat_carriers": {"median_free_path_nm": 21, "median_speed_km_per_s": 2.5, "median_lifetime_ps": 7.5, "percent_of_heat_capacity_that_carries_half_the_heat": 1.3}, "heat_carriers_along_the_best_direction": {"median_speed_km_per_s": 1.9, "median_lifetime_ps": 5.3, "percent_of_heat_capacity_that_carries_half_the_heat": 2.0}, "heat_carriers_along_the_worst_direction": {"median_speed_km_per_s": 2.2, "median_lifetime_ps": 15, "percent_of_heat_capacity_that_carries_half_the_heat": 0.21}, "frequency_below_which_heat_is_carried_cm-1": {"50%": 57, "90%": 175}, "percent_of_heat_by_frequency_cm-1": {"0 to 50": 46, "50 to 100": 28, "100 to 150": 12, "150 to 200": 5, "200 to 250": 3, "250 to 300": 1, "over 300": 4}, "percent_of_heat_by_branch": {"1": 17, "2": 21, "3": 15, "4": 3, "5": 5, "6": 3, "7 to 84": 36}, "modes_that_carry_the_most_heat": [{"branch": 3, "at": "q = (0, 1/13, 0)", "equivalent_wavevectors": 2, "frequency_cm-1": 41, "speed_km_per_s": 5.8, "lifetime_ps": 30, "percent_of_heat": 4.1}, {"branch": 2, "at": "q = (1/5, 0, 0)", "equivalent_wavevectors": 2, "frequency_cm-1": 18, "speed_km_per_s": 3.1, "lifetime_ps": 110, "percent_of_heat": 3.4}, {"branch": 3, "at": "q = (1/5, 0, 0)", "equivalent_wavevectors": 2, "frequency_cm-1": 30, "speed_km_per_s": 5.2, "lifetime_ps": 37, "percent_of_heat": 3.0}, {"branch": 2, "at": "q = (1/5, 1/13, 0)", "equivalent_wavevectors": 4, "frequency_cm-1": 29, "speed_km_per_s": 3.3, "lifetime_ps": 40, "percent_of_heat": 3.0}, {"branch": 1, "at": "q = (0, 0, 1/3)", "equivalent_wavevectors": 2, "frequency_cm-1": 26, "speed_km_per_s": 2.8, "lifetime_ps": 51, "percent_of_heat": 2.4}, {"branch": 3, "at": "q = (1/5, 1/13, 0)", "equivalent_wavevectors": 4, "frequency_cm-1": 46, "speed_km_per_s": 5.1, "lifetime_ps": 13, "percent_of_heat": 2.3}, {"branch": 2, "at": "q = (1/5, 1/13, 1/3)", "equivalent_wavevectors": 8, "frequency_cm-1": 39, "speed_km_per_s": 2.9, "lifetime_ps": 18, "percent_of_heat": 2.2}, {"branch": 1, "at": "q = (1/5, 1/13, 0)", "equivalent_wavevectors": 4, "frequency_cm-1": 28, "speed_km_per_s": 3.1, "lifetime_ps": 30, "percent_of_heat": 2.0}], "heat_capacity_weighted_anharmonic_linewidth_percent_of_frequency": 1.5, "cubic_forces_at_classical_thermal_displacements_percent_of_harmonic": 16, "four_phonon_percent_of_heat_carrying_phonons_scattering": 6, "tunnelling_percent_of_conductivity": 7}, "structure": {"cell": {"a": 11.947, "b": 3.82, "c": 12.906}, "sites": [["Y", "4c", 0.0486, 0.25, 0.1419], ["Y", "4c", 0.0644, 0.25, 0.6324], ["Y", "4c", 0.2101, 0.25, 0.8589], ["N", "4c", 0.033, 0.25, 0.798], ["S", "4c", 0.0947, 0.25, 0.4033], ["S", "4c", 0.2764, 0.25, 0.1919], ["S", "4c", 0.3673, 0.25, 0.4904]], "relaxed_in": "r²SCAN", "starting_structure": "a calculated one from the Alexandria database"}, "ground_state": {"method": "r²SCAN", "program": "dft", "energy_above_hull_meV_per_atom": 9, "magnetic_order": "none"}, "notes_on_the_results": {"notes": ["The conductivity would be 6% higher without four-phonon scattering, and 2% lower in the relaxation-time approximation.", "Our own correction for the longest sound waves, which phono3py's mesh samples poorly, gives 12% of the conductivity.", "The grains' walls are taken to scatter every phonon. The conductivity in grains includes 0.22 W/(m K) of tunnelling, which was calculated again with the walls' scattering added to the modes' widths. The values by axis within one grain include tunnelling.", "Tunnelling isn't calculated again for the mean values without four-phonon scattering and with one isotope of each element, but is held at 0.22 W/(m K).", "By the fitted force constants, the lowest optical mode at Γ is 46 cm⁻¹, moving the atoms mostly along b, with 73% of its kinetic energy on Y (34% on Y2 and 23% on Y1) and 24% on S; and the lowest mode of the waves that double the cell, at q = (1/2, 0, 0), is 31 cm⁻¹, moving the atoms mostly along b, with 72% of its kinetic energy on Y (27% on Y2 and 23% on Y1) and 25% on S. Under 40 cm⁻¹ the fit can be off by tens of cm⁻¹, and can hide a weak instability. A mode can be low because its atoms are heavy, so these shares needn't show which atom is held most loosely.", "A separate calculation of its harmonic spectrum, by frozen waves, found no imaginary mode at its own wavevectors.", "The remaining notes are on the crystal's structure and ground state.", "Learned potentials relaxed some other structures of this formula and put them higher, and DFT didn't calculate them, so one may still be lower."]}, "run_times": {"this_property": ["Drawing of randomly displaced supercells: 2 s on 4 vCPUs (AMD EPYC).", "r²SCAN single point, 54 runs: from 12 s (112 atoms, 3 k-points) to 68 s (140 atoms, 2×2×2 k-mesh) on 16 vCPUs, summing to 29 min.", "r²SCAN DFPT permittivity and Born charges with their ground state (28 atoms, 32 k-points, further k-points of its own for the field's response): 60 s on 16 vCPUs (AMD EPYC).", "phono3py and FourPhonon, phonon Boltzmann transport with three-phonon scattering and randomly sampled four-phonon processes, after a fit of force constants to given forces (28 atoms, 195 three-phonon q-points): 6.1 min on 16 vCPUs (Intel Xeon).", "Together these used 9.6 vCPU-hours."]}}